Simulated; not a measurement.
{"formula": "BaO", "space_group": "Fm-3m", "property": "point defect", "of": {"defect": "interstitial Ba"}, "method": {"name": "HSE06 supercell at one k-point, with the atoms held where r²SCAN left them after a search in PBEsol, and corrected for its size", "program": "VASP 6.6.1, with our DFT code for the band gap and the permittivities, and pydefect 0.10.1 for the correction", "known_error": "This sort of defect wasn't checked systematically, but donors' levels deeper than 0.1 eV were 0.3 eV from measured ones on average, and anion vacancies' 0.5 eV."}, "notes": ["Charges from +2 to 0 were calculated, in a supercell of 54 atoms whose images lie 11.8 Å apart. There, at one mean-value k-point, away from Γ, VASP relaxed four defect structures with PBEsol, and then, with r²SCAN, the best at each charge that the defect held. A relaxation stops, often at its first step in the second functional, once it is predicted to gain under 4 meV more in the first or 8 meV in the second, and that gain is counted. One that runs out of steps may have up to 50 meV left. The size correction (after Kumagai and Oba) uses a static permittivity of 59.", "Only the nearest neighbours are listed, so longer bonds may be left out.", "The remaining notes are on the crystal's structure and ground state.", "The gap in r²SCAN is typically 20 to 30% too narrow, by our tests."], "caution": "Some of these results are doubtful; see the notes after them.", "structure": {"cell": {"a": 5.544}, "sites": [["Ba", "4a", 0, 0, 0], ["O", "4b", 0.5, 0.5, 0.5]], "relaxed_in": "r²SCAN", "starting_structure": "a measured one from the Crystallography Open Database"}, "values": {"host_band_gap_eV": 3.32, "stable_charges": [2, 1, 0], "further_charges_may_be_stable": true, "transition_levels": [{"charges": "+2/+1", "above_valence_band_eV": 3.32, "below_conduction_band_eV": 0.0, "kind": "shallow donor"}, {"charges": "+1/0", "above_valence_band_eV": 3.32, "below_conduction_band_eV": 0.0, "kind": "shallow donor"}]}, "ground_state": {"method": "r²SCAN", "program": "our DFT code", "energy_above_hull_meV_per_atom": 0, "magnetic_order": "none"}, "notes_on_the_results": {"notes": ["VASP then ran HSE06 on two of the defect's structures and on the perfect cell, with the atoms held. Those are the states that were stable in r²SCAN or might become so, and the hybrid hasn't tested any other charge. The valence-band top is the perfect cell's highest level, moved by r²SCAN's step from its k-point to the true top, and the gap of 3.3 eV is HSE06's by our DFT code.", "As the Fermi level rises through the gap, the defect's charge goes from +2 to +1, then 0. (+2/+1) is shallow: no deeper state of its electron was found, and a hydrogen-like model with a calculated band mass of 0.47 free-electron masses binds it by under 0.01 eV. (+1/0) is shallow: no deeper state of its electron was found, and a hydrogen-like model with a calculated band mass of 0.47 free-electron masses binds it by under 0.01 eV. No negative state was found to be stable in the gap.", "Counting from the valence-band top, the study from r²SCAN's energies, in the same gap, has (+2/+1) shallow, under 0.01 eV from the conduction-band bottom by a hydrogen-like model; (+1/0) shallow, under 0.01 eV from the conduction-band bottom by a hydrogen-like model.", "At a charge of +2, it has 4 O at 2.46 Å and 1 Ba at 2.99 Å.", "In HSE06 some of the charge is in a band at a charge of +1, so that state is left out.", "No run was made at a negative charge, since the search stops where PBEsol shows no level of the defect's own for more electrons, so such a state isn't ruled out.", "These further numbers aren't settled. A state at a charge of +1 isn't counted, since some of the charge is in a band. If it is counted, then by HSE06's own states, at +2 and +1, (+2/+1) lies 0.04 eV below the conduction-band bottom. The energy of so spread an electron depends on the cell. At its one k-point, the perfect crystal's lowest empty level lies 0.37 eV above the conduction-band bottom, and the electron gains up to 0.11 eV by exchange with itself.", "A shallow level's depth isn't the hybrid's own, since the model takes its mass and permittivity from the study in r²SCAN. HSE06 often makes so wide a gap too narrow, by a few tenths of an eV or, in the widest, by over 2 eV, so levels may lie further from one edge or both than is given, and one just inside the true gap may be missed."]}, "run_times": {"this_property": ["Our DFT code, r²SCAN single point (2 atoms, 6×6×6 k-mesh): 3 s on 4 vCPUs (Intel Xeon).", "Our DFT code, HSE06 single point (2 atoms, 6×6×6 k-mesh): 3 s on 16 vCPUs (AMD EPYC).", "Our DFT code, r²SCAN single point with band energies (2 atoms, 432 k-points, bands at 4 k-points): 3 s on 4 vCPUs (Intel Xeon).", "Our DFT code, r²SCAN DFPT Γ-point phonons, permittivity and Born charges with their ground state (2 atoms, 7×7×7 k-mesh, further k-points of its own for the field's response): 7 s on 4 vCPUs (Intel Xeon).", "pydefect, finite-size charge corrections, 6 runs: 2 to 4 s each on 4 vCPUs (AMD EPYC), summing to 16 s.", "Its runs, timed or not, include those on the perfect crystal, and the semilocal search for the defect's structures."]}}